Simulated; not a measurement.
{"formula": "Ba5CrN5", "space_group": "C2/m", "property": "magnetic ground state among collinear orders", "method": {"name": "r²SCAN+rVV10", "program": "dft", "known_error": "On insulators without a U in our tests, it told rightly whether a magnet has a net moment or is an antiferromagnet in 124 of 135, missed measured ordered moments by 0.4 μB on average, and gave an order to 9 of 22 that really have none."}, "caution": "Some of these results are doubtful; see the notes after them.", "structure": {"cell": {"a": 10.525, "b": 11.675, "c": 9.371, "beta": 111.11}, "sites": [["Ba", "4i", 0.0758, 0, 0.2017], ["Ba", "4i", 0.3364, 0, 0.0064], ["Ba", "4i", 0.3873, 0, 0.6157], ["Ba", "8j", 0.1704, 0.2648, 0.7563], ["Cr", "4g", 0, 0.2425, 0], ["N", "4i", 0.3496, 0, 0.311], ["N", "8j", 0.0588, 0.3282, 0.1621], ["N", "8j", 0.1299, 0.1535, 0.9922]], "relaxed_in": "r²SCAN+rVV10", "starting_structure": "a calculated one from the Materials Project"}, "values": {"magnetic_order": "none", "kind_of_order_is_decided_in_this_method": true, "net_moment_μB_per_formula_unit": 0.0}, "ground_state": {"method": "r²SCAN+rVV10", "program": "dft", "energy_above_hull_meV_per_atom": 0}, "notes_on_the_results": {"notes": ["No lower state came from starting with parallel or opposed spins.", "In r²SCAN+rVV10, a gap as narrow as this crystal's is often half the real one, or less."]}}